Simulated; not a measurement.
{"formula": "C12H12Cu2N8", "space_group": "P2_1/c", "property": "band gap", "method": {"name": "HSE06, without phonons or spin–orbit coupling, but for the values that name the coupling", "program": "dft", "known_error": "In our tests on 80 compounds of Cu or Ag, HSE06 missed the measured gap by 0.35 eV on average, and was usually too narrow."}, "notes": ["Coordinates of k are in the reciprocal axes of the conventional cell."], "structure": {"cell": {"a": 3.765, "b": 18.238, "c": 9.943, "beta": 94.16}, "sites": [["Cu", "4e", 0.1292, 0.137, 0.2881], ["C", "4e", 0.0928, 0.0074, 0.6337], ["C", "4e", 0.1673, 0.0625, 0.5425], ["C", "4e", 0.1867, 0.0162, 0.7812], ["C", "4e", 0.2035, 0.721, 0.617], ["C", "4e", 0.3493, 0.1318, 0.5881], ["C", "4e", 0.4871, 0.6525, 0.4677], ["N", "4e", 0.0723, 0.055, 0.4096], ["N", "4e", 0.0702, 0.7274, 0.1616], ["N", "4e", 0.3381, 0.6599, 0.5797], ["N", "4e", 0.3732, 0.1388, 0.1305], ["H", "4e", 0.0965, 0.069, 0.8175], ["H", "4e", 0.067, 0.5277, 0.3372], ["H", "4e", 0.1565, 0.173, 0.6165], ["H", "4e", 0.4746, 0.0137, 0.8043], ["H", "4e", 0.4941, 0.1549, 0.5068], ["H", "4e", 0.5327, 0.1226, 0.6763]], "relaxed_in": "r²SCAN+rVV10", "starting_structure": "a measured one from the Crystallography Open Database"}, "values": {"band_gap_eV": 2.97, "gap_type": "direct", "valence_top_at": "zone-boundary point k = (0.5, 0, 0)", "conduction_bottom_at": "zone-boundary point k = (0.5, 0, 0)", "least_direct_gap_eV": 2.97, "band_gap_with_spin_orbit_eV": 2.93}, "ground_state": {"method": "r²SCAN+rVV10", "program": "dft", "energy_above_hull_meV_per_atom": 226, "band_gap_eV": 1.84, "magnetic_order": "none"}, "notes_on_the_results": {"notes": ["The gap with spin–orbit coupling is HSE06's, less the 0.04 eV that the coupling takes from the gap in r²SCAN on this structure.", "The remaining notes are on the crystal's structure and ground state.", "Its volume ends 6% smaller than in the measured structure from which it began. The calculation leaves out thermal and zero-point expansion."]}, "run_times": {"this_property": ["HSE06 single point with band energies (68 atoms, 12 k-points, bands at 5 k-points): 31 s on 32 vCPUs (AMD EPYC).", "r²SCAN single point, 2 runs (68 atoms): 10 s (16 k-points) and 27 s (54 k-points) on 16 vCPUs (AMD EPYC).", "r²SCAN single point with band energies, 3 runs (68 atoms, 16 k-points): from 16 s (bands at 17 k-points) to 23 s (bands at 20 k-points) on 16 vCPUs, summing to 60 s.", "r²SCAN+SOC single point with band energies (68 atoms, 16 k-points, with a search for the band edges over many further k-points): 39 s on 16 vCPUs (AMD EPYC).", "Together these used 53 vCPU-minutes.", "Of these, the runs added for a study of the band edges with spin–orbit coupling (methods run: r²SCAN, r²SCAN+SOC) used 36 vCPU-minutes.", "A calculation may also rest on runs that weren't added for it."]}}